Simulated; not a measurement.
{"fragment": "CO2", "formula": "CO2", "covered_by": "O*, 23 in the cell, or 17.0 a nm²", "face": "Mo₃Si(110)", "about": "Part of a network of reactions for the thermal atomic layer deposition of Mo3Si on itself. The slab was cut from the crystal at rev-vdW-DF2's lattice (a = 4.891 Å), and is 6.7 Å thick, with its lowest 44% of atoms held and Si outermost. In rev-vdW-DF2 it had the lowest surface energy of 15 endings of 5 low-index faces that aren't polar, each in its smallest cell, at chemical potentials midway between those of the film's equilibria with its two neighbouring solids. In rev-vdW-DF2's tests of this slab with Cl, CO and an adatom, a finer k-mesh than the energies' moved an energy of adsorption by up to 0.008 eV (0.5%), a wider cell (where the site was the same) by 0.005 eV (0.3%), and more held layers by 0.05 eV (3.1%), where the percentages are of those energies' mean size.", "method": "Plane-wave PAW DFT in our DFT code. rev-vdW-DF2 made the structures and vibrations, from starts that learned potentials proposed, and r²SCAN+rVV10, optB88-vdW and RPBE are single points on those structures. optB88-vdW is close kin to rev-vdW-DF2, so their agreement shows little. RPBE has no dispersion, so it binds large fragments too weakly, to the slab and to each other. A star marks what is adsorbed. Energies are electronic, with no zero-point energy unless they say so. PET-MAD ran with D3 dispersion. The slab is Mo48Si24, with its lowest 32 atoms held, in a cell of 1.35 nm² by 25 Å, with a dipole correction. Its k-mesh is 2×2 shifted for structures and 3×3 shifted for energies, which are extrapolated from a Gaussian smearing of 0.2 eV. Each energy had a search for lower electronic states. rev-vdW-DF2's also tested for a magnet, and the other methods have spin only where it found one. In a bond or a structure the slab's atoms are marked (s) and the layer's (l), and z is from the slab's highest atom under the layer alone. Atoms count as bonded within 1.22 times the sum of their covalent radii plus 0.1 Å, and hollows of different stacking aren't told apart. Wavenumbers are with the slab held still, so by the reduced mass the stretch of a bond to one of its atoms is too low, by up to about half where that atom is much the lighter. The layer is held still too, so the stretch of a heavy atom's bond to one of its light atoms can be several times too low. The layer's copies are spectators, and whatever the equation names is added to them. Every structure has that same count, which stay whole on the slab but are arranged anew, and its energy is taken against the layer alone, as its own search arranged it, which needn't be the lowest way. What is added can squeeze the spectators into the rest of a small cell, which can cost more than on a wide face at this coverage. Only a metal atom that is added, bare or in a complex, may bond to spectators, and not if one of its ligands is their like. Any other bond to one counts as another species, and so as another step. Whether such a layer would form, or last at a process's temperature, isn't tested here.", "the_layer_alone_in_rev-vdW-DF2": {"copies_by_their_bonds": {"O to 2 Mo and 1 Si": 15, "O to 1 Mo and 1 Si": 3, "O to 2 Si": 2, "O to 1 Mo and 2 Si": 1, "O to 4 Mo and 1 Si": 1, "O to 3 Mo and 1 Si": 1}, "copies_under_a_slab_atom": 3, "it_rebuilds_the_face": "It moves atoms of the slab by up to about 1.2 Å."}, "known_errors": ["Against 9 binding energies of H, O and small molecules on Ru, Rh and Ir, derived from measurements, the mean absolute error was 0.33 eV (29% of the mean size) in rev-vdW-DF2, 0.49 (43%) in r²SCAN+rVV10, 0.33 (29%) in optB88-vdW and 0.29 (25%) in RPBE. In rev-vdW-DF2, all of them were too strong. RPBE's error is mostly that of NH₃ and two alkanes, which it binds too weakly or not at all. In rev-vdW-DF2, 7 differences between them of over 0.2 eV (0.61 on average) were 25% off, and 100% had the right sign. So rev-vdW-DF2 missed our pass mark (0.2 eV and 25%, with differences under 50% off and 85% right in sign). Trends between faces are barely tested. No measured case had a halogen, a precursor or a large ligand, or was on Mo or a compound.", "That check is of clean faces. Among spectators only two values were checked, water's binding among O on Ru and CO's barrier to burning among O on Rh (with 0.44 of a layer, against the measured 0.5), and the mean absolute error was 0.18 eV (20% of the mean size) in rev-vdW-DF2, 0.33 (37%) in r²SCAN+rVV10, 0.18 (21%) in optB88-vdW and 0.27 (30%) in RPBE. These are too few for a pass.", "A lower arrangement may exist. A fragment that is no step's reactant has seldom had such a start.", "Of 161 random states and tops on covered faces, a search twice as long from another seed found one lower by over 0.1 eV for 29 (18%), by 1.12 eV at most, and only a higher one for 25. It found one for 1 of the 2 that had none.", "In 14 random cases with no spin in the narrower cells, VASP's r²SCAN+rVV10 gave the saddles' heights over their two ends within 0.008 eV of this program's on average (1.0% of their mean size), and 0.04 eV at worst."], "search": "The learned potential PET-MAD relaxed 120 starts, and then 64 changes to the lowest. Some were set aside, as two spectators came within bonding distance (32 starts); one of the slab's atoms left its site (16 starts); it broke up (4 starts); it bonded to a spectator (3 starts). Another learned potential relaxed the lowest again. DFT relaxed 4 of the proposed structures.", "reaction": "CO2(g) → CO2*", "its_energy_eV": {"covered": {"r²SCAN+rVV10": -0.37, "optB88-vdW": -0.39, "RPBE": 0.08, "signs": "differ, but only by RPBE's"}, "clean": {"rev-vdW-DF2": -0.44, "r²SCAN+rVV10": -0.48, "optB88-vdW": -0.45, "RPBE": 0.41}}, "rise_from_the_clean_face_eV": {"r²SCAN+rVV10": 0.11, "optB88-vdW": 0.06, "RPBE": -0.33, "signs": "differ, but only by RPBE's"}, "in_rev-vdW-DF2": {"bonded": "it lies clear of the slab", "bonded_on_the_clean_face": "O to 1 Mo (×2); C to 2 Mo and 1 Si", "bonds_to_the_slab_Å": "none, and the nearest contact is 3.26 Å", "own_bonds_Å": {"O1–C2": 1.17, "C2–O3": 1.17}, "bader_charge_e": -0.01, "bader_charges_e": {"O1": -1.09, "C2": 2.18, "O3": -1.1}, "work_function_eV": {"the_layer_alone": 6.18, "with_it": 6.12}, "wavenumbers_cm-1": "14 43 51 78 103 627 636 1318 2338", "to_the_nearest_spectators_Å": ["C2–O(l) 2.99", "C2–O(l) 3.00", "O3–O(l) 3.11"], "structure_Å": "O1 0.00 0.00 2.21; C2 -1.13 0.29 2.26; O3 -2.26 0.58 2.33; O(l) -0.51 1.38 -0.45; O(l) -2.07 -0.48 -0.48; O(l) -4.46 0.97 0.17"}, "notes": ["CO2* is bound differently on the clean face (O to 1 Mo (×2); C to 2 Mo and 1 Si), so the two faces' values are of unlike states."], "doubts": ["Some of these results are doubtful; see the notes after them."], "notes_on_the_results": {"doubts": ["CO2*, with the layer, moves an atom of the slab by about 1.77 Å, so it doesn't simply lie on the face as that was cut.", "In rev-vdW-DF2 2 of 4 starts of CO2* didn't stay as they were. The lowest of those moved an atom of the surface by 1.9 Å, 0.19 eV below the given state, which may be short-lived."]}, "run_times": ["a search for a fragment's layers with the learned potential PET-MAD (104 atoms): 3,660 s on 16 vCPUs (AMD EPYC).", "anneals by molecular dynamics, and relaxations with a learned potential, and not DFT (95 atoms): 125 s on one shared H100.", "relaxations with a learned potential, and not DFT, 2 runs (95 to 98 atoms): 1 to 3 s each on one shared H100.", "rev-vdW-DF2 relaxation of a slab in our DFT code, 9 runs (95 to 98 atoms): 91 to 750 s each on 16 vCPUs (AMD EPYC, Intel Xeon).", "rev-vdW-DF2 single point on a slab in our DFT code, with a search for lower electronic states, 6 runs (95 to 98 atoms): 48 to 1,166 s each on 16 vCPUs (AMD EPYC, Intel Xeon).", "a search for a fragment's poses with the learned potential PET-MAD (75 atoms): 700 s on 16 vCPUs (AMD EPYC).", "a search for a fragment's poses among spectators with the learned potential PET-MAD (98 atoms): 1,013 s on 16 vCPUs (AMD EPYC).", "r²SCAN+rVV10 single point on a slab in our DFT code, with a search for lower electronic states, 3 runs (95 to 98 atoms): 186 to 768 s each on 16 vCPUs (AMD EPYC, Intel Xeon).", "optB88-vdW single point on a slab in our DFT code, with a search for lower electronic states, 3 runs (95 to 98 atoms): 69 to 143 s each on 16 vCPUs (AMD EPYC, Intel Xeon).", "RPBE single point on a slab in our DFT code, with a search for lower electronic states, 3 runs (95 to 98 atoms): 66 to 133 s each on 16 vCPUs (Intel Xeon).", "rev-vdW-DF2 force constants of an adsorbate by finite differences in our DFT code (98 atoms): 469 s on 16 vCPUs (Intel Xeon)."]}